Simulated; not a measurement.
{"formula": "Sr2Pt3AuSi4", "space_group": "P-4m2", "property": "surface energy and work function", "of": {"face": "(1 0 1)", "terminations": ["half a plane of Sr, with AuSi at 0.97 Å beneath it as cut", "half a plane of Sr, with PtSi at 0.97 Å beneath it as cut"]}, "method": {"name": "r²SCAN on a slab", "program": "dft", "known_error": "In our r²SCAN tests, work functions were 0.2 eV too low on average and up to 0.7 (37 faces of 16 crystals), and five elements' mean surface energies within 21% of measurement; compounds' are untested."}, "notes": ["The surface stress is rough: in our test on one face of a metal, it went from 0.8 to 1.9 N/m with the mesh and the thickness.", "The cut leaves half of one plane on each side, and a face that ends in a whole plane can have very different values.", "The cut breaks 14.9 Sr–Pt (3.31 to 3.34 Å), 12.8 Sr–Si (3.26 to 3.30 Å), 6.4 Pt–Si (2.47 to 2.54 Å), 6.4 Sr–Au (3.34 Å), 4.3 Pt–Au (3.07 Å) and 2.1 Au–Si (2.54 Å) bonds per nm², for the two new faces together.", "The slab's two sides differ, so its energy and stress are their means, and any pair of numbers is in the order of the terminations.", "The slab is bare and stoichiometric. A learned potential (PET-OMat) chose its cut and starting positions, from which r²SCAN relaxed it, with its middle held. A reconstruction may have been missed, and no other thickness was tried.", "The values leave out spin–orbit coupling."], "structure": {"cell": {"a": 4.336, "c": 9.931}, "sites": [["Sr", "2g", 0, 0.5, 0.2552], ["Pt", "1a", 0, 0, 0], ["Pt", "2g", 0, 0.5, 0.619], ["Au", "1b", 0.5, 0.5, 0], ["Si", "1c", 0.5, 0.5, 0.5], ["Si", "1d", 0, 0, 0.5], ["Si", "2g", 0, 0.5, 0.8671]], "relaxed_in": "r²SCAN", "starting_structure": "a calculated one from the Alexandria database", "slab": {"atoms": 30, "thickness_A": 11.9, "surface_cell": {"a": 4.34, "b": 10.84, "gamma": 90.0}}}, "values": {"mean_surface_energy_J_per_m2": 1.13, "work_function_eV": [2.83, 2.92], "mean_tensile_surface_stress_averaged_over_directions_N_per_m": 1.4, "outer_atoms_move_out_from_slab_middle_A": [{"Sr": -0.08}, {"Sr": -0.07}]}, "ground_state": {"method": "r²SCAN", "program": "dft", "energy_above_hull_meV_per_atom": 21, "magnetic_order": "none"}, "notes_on_the_results": {"notes": ["Another cut of this face gives 1.15 J/m², as the mean of its two sides."]}, "run_times": {"this_property": ["The learned potential PET-OMat, first guess at the structure, which DFT may not use (10 atoms): 8 s on 4 vCPUs (Intel Xeon).", "The learned potential PET-OMat, screening and relaxations of candidate slabs, 3 runs (at most 112 atoms): from 37 s (1 face) to 5.5 min (13 faces) on 16 vCPUs, summing to 6.9 min.", "r²SCAN relaxation in a fixed cell, 5 runs (cell with vacuum): from 29 s (40 atoms, 36 k-points, 5 steps) to 75 s (40 atoms, 45 k-points, 4 steps) on 16 vCPUs (AMD EPYC), summing to 4.0 min.", "r²SCAN single point, 9 runs: from 19 s (10 atoms, 1,105 k-points) to 61 s (40 atoms, 91 k-points, cell with vacuum) on 16 vCPUs, summing to 5.0 min.", "Together these used 4.2 vCPU-hours.", "These runs were for 5 cuts of its faces together."]}}